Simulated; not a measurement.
{"formula": "MnAl12", "space_group": "Im-3", "property": "plasma frequency and Fermi velocity", "method": {"name": "r²SCAN", "program": "The DFT code and BoltzTraP2 26.3.1", "known_error": "In our tests on 28 metals, its plasma frequencies missed the measured ones by 13% in the median and were mostly too high, most of all in the magnets Fe and FeSn, at 1.7 and 2.6 times the measured."}, "notes": ["BoltzTraP2 interpolated the bands from 226 irreducible k-points. The sums over the Fermi surface are at 300 K, without spin–orbit coupling. The plasma frequency is Drude's, unscreened. All electrons are taken to have one mean free path λ, which isn't calculated. Correlations that make electrons heavier are left out.", "These are the figures of the magnetic order that is given, and can change much with that order.", "The remaining notes are on the crystal's structure and ground state.", "r²SCAN can give a metal moments that are too large, or that the real one lacks, and can choose the wrong order."], "structure": {"cell": {"a": 7.457}, "sites": [["Mn", "2a", 0, 0, 0], ["Al", "24g", 0, 0.1868, 0.3042]], "relaxed_in": "r²SCAN", "starting_structure": "a calculated one from the Materials Project"}, "values": {"plasma_frequency_eV": 4.34, "rms_fermi_velocity_1e5_m_per_s": 6.41, "resistivity_times_mean_free_path_1e-16_ohm_m2": 18.2}, "ground_state": {"method": "r²SCAN", "program": "dft", "energy_above_hull_meV_per_atom": 3, "magnetic_order": "antiferromagnetic"}, "run_times": {"this_property": ["r²SCAN single point with band energies, 7 runs (26 atoms, 250 k-points, spin-polarised): from 10 s (bands at 22 k-points) to 1.8 min (bands at 320 k-points) on 16 vCPUs, summing to 4.5 min.", "BoltzTraP2, band interpolation and Boltzmann transport, 4 runs (26 atoms, 20 bands): from 7 s (38 irreducible k-points) to 10 s (226 irreducible k-points) on 4 vCPUs (AMD EPYC), summing to 34 s.", "Together these used 75 vCPU-minutes."]}}